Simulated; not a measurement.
{"formula": "Ca2ScRuO6", "space_group": "P2_1/c", "property": "Mössbauer parameters", "of": {"nucleus": "99Ru"}, "method": {"name": "r²SCAN", "program": "dft", "known_error": "In our tests its isomer shifts missed 11 measured ones by 0.06 mm/s on average, of a range of 1.9."}, "notes": ["The parameters are for atoms at rest. Velocities are for the γ ray of 89.4 keV. The coupling is eQVzz, for the excited level's tabulated quadrupole moment Q of +231 mb (Stone, IAEA, INDC(NDS)-0833, 2021).", "The hyperfine field rests on the calculated magnetic order, leaves out its orbital and dipolar parts, which can be as large, and isn't given as a value. In our tests on two oxides, with parallel spins, it was 0.9 and 2.9 times the measured one.", "The isomer shift is against Ru metal, from the density at the nucleus by a straight line that is fitted to the measured shifts of 11 sites. Four of those are complex ions, which we calculated in salts of our own choice. We haven't compared this nucleus's calculated couplings with measured ones.", "The gradients are those of the magnetic state, whose order, uneven filling of the orbitals or slight distortion can give a site a gradient or an asymmetry that the structure's symmetry forbids.", "The gradient at Ru depends on how its open d shell is filled, which spin–orbit coupling, left out here, can change. In our tests on four salts of Fe with nearly degenerate d orbitals, the splittings were mostly 1.6 to 3 times too large.", "The remaining notes are on the crystal's structure and ground state.", "r²SCAN can choose the wrong magnetic order, or give one to a crystal that really has none."], "caution": "The crystal's structure or ground state is in some doubt; see the notes after the results.", "structure": {"cell": {"a": 5.436, "b": 5.6, "c": 9.466, "beta": 124.83}, "sites": [["Ca", "4e", 0.2629, 0.0534, 0.7497], ["Sc", "2a", 0, 0, 0], ["Ru", "2d", 0.5, 0, 0.5], ["O", "4e", 0.1656, 0.0298, 0.2589], ["O", "4e", 0.2586, 0.6962, 0.0476], ["O", "4e", 0.358, 0.2127, 0.0504]], "relaxed_in": "r²SCAN", "starting_structure": "a calculated one from the Alexandria database"}, "values": {"sites": {"Ru": {"isomer_shift_mm_per_s": 0.08, "quadrupole_coupling_mm_per_s": -0.07, "Vzz_1e21_V_per_m2": -0.94, "asymmetry": 0.63, "Vzz_axis": "at 36° to its shortest bond (to O)", "contact_hyperfine_field_T": null}}}, "ground_state": {"method": "r²SCAN", "program": "dft", "energy_above_hull_meV_per_atom": 0, "magnetic_order": "antiferromagnetic"}, "notes_on_the_results": {"notes": ["At Ru the calculation gives a contact hyperfine field of size 49.2 T.", "By Löwdin's projections, Ru's d orbitals hold 5.94 electrons, and dxy + dx²−y² − (dxz + dyz)/2 − dz² is −0.01, with z along the axis of Vzz. These counts move charge from anions to cations, so they compare only between sites with like neighbours, and to about 0.03 electron. A positive imbalance makes Vzz more positive, but uneven p orbitals, which aren't counted, often outweigh it.", "The remaining notes are on the crystal's structure and ground state.", "Without a U, the gap in r²SCAN of a compound with moments on an open d shell can be several times too narrow.", "The ground state leaves out spin–orbit coupling, which is strong on Ru, and can change or remove the moments, and with them the order and any gap."]}, "run_times": {"this_property": ["r²SCAN single point with electric field gradients (20 atoms, 168 k-points, spin-polarised): 38 s on 16 vCPUs (AMD EPYC).", "r²SCAN single point (20 atoms, 168 k-points, spin-polarised): 46 s on 16 vCPUs (AMD EPYC).", "Together these used 22 vCPU-minutes."]}}